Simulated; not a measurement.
{"formula": "Ni3Se4", "space_group": "C2/m", "property": "surface energy and work function", "of": {"face": "(2 0 -1)", "terminations": ["half a plane of Ni, with Se at 1.00 Å beneath it as cut", "half a plane of Ni, with Se at 1.34 Å beneath it as cut"]}, "method": {"name": "r²SCAN on a slab", "program": "dft", "known_error": "In our r²SCAN tests on four faces of Fe and Ni, work functions were 0.25 to 1.0 eV too low, and Fe's mean surface energy matched measurement; other magnets' are untested."}, "notes": ["The slab was started in the crystal's magnetic order, and no other was tried at the face.", "The surface stress is rough: in our test on one face of a metal, it went from 0.8 to 1.9 N/m with the mesh and the thickness.", "The moments are sizes, for each element's outermost atoms, however deep those lie. Each is within a sphere whose radius is about 0.4 of its atom's shortest bond, so a change in that bond at the face changes the value by that alone.", "The cut leaves half of one plane on each side, and a face that ends in a whole plane can have very different values.", "The cut breaks 18.2 Ni–Se (2.40 to 2.51 Å) and 2.3 Ni–Ni (2.73 Å) bonds per nm², for the two new faces together.", "The slab's two sides differ, so its energy and stress are their means, and any pair of numbers is in the order of the terminations.", "The slab is bare and stoichiometric. A learned potential (PET-OMat) chose its cut and starting positions, from which r²SCAN relaxed it, with its middle held. A reconstruction may have been missed, and no other thickness was tried.", "The remaining notes are on the crystal's structure and ground state.", "A real form can lie above another if it is made at high pressure or temperature. DFT can also misrank two forms, as r²SCAN puts rutile above anatase, and hcp Co above bcc.", "Without a U, r²SCAN can turn an insulating sulfide or selenide with moments into a metal, as r²SCAN did GaV₄S₈ in our tests, though most such metals had no gap in HSE06 either.", "r²SCAN can give a metal moments that are too large, or that the real one lacks, and can choose the wrong order."], "caution": "Some of these results are doubtful; see the notes after them.", "values": {"mean_surface_energy_J_per_m2": 0.53, "work_function_eV": [5.36, 5.24], "mean_tensile_surface_stress_averaged_over_directions_N_per_m": 1.5, "outer_atoms_move_out_from_slab_middle_A": [{"Ni": -1.96}, {"Ni": -2.02}], "moment_within_spheres_of_topmost_atoms_μB": [{"Ni": 0.72}, {"Ni": 0.11}], "their_moment_within_spheres_in_the_crystal_μB": [{"Ni": 0.7}, {"Ni": 0.7}]}, "structure": {"cell": {"a": 12.334, "b": 3.637, "c": 6.22, "beta": 121.59}, "sites": [["Ni", "2a", 0, 0, 0], ["Ni", "4i", 0.2598, 0, 0.2464], ["Se", "4i", 0.1218, 0, 0.7851], ["Se", "4i", 0.3663, 0, 0.7075]], "relaxed_in": "r²SCAN", "starting_structure": "a measured one from the Crystallography Open Database", "slab": {"atoms": 28, "thickness_A": 10.8, "surface_cell": {"a": 3.64, "b": 12.09, "gamma": 90.0}}}, "ground_state": {"method": "r²SCAN", "program": "dft", "energy_above_hull_meV_per_atom": 40, "magnetic_order": "ferrimagnetic"}, "notes_on_the_results": {"notes": ["Relaxing forms new Se–Se bonds of 2.39 Å.", "It moves Ni atoms by up to 2.0 Å, so the values are of a face that has rearranged, and may no longer end as it was cut.", "Another cut of this face gives 0.54 J/m², as the mean of its two sides.", "The remaining notes are on the crystal's structure and ground state.", "The crystal lies 40 meV per atom above another structure of this formula, one from the Materials Project in space group Fd-3m."]}, "run_times": {"this_property": ["The learned potential PET-OMat, first guess at the structure, which DFT may not use (7 atoms): 10 s on 4 vCPUs (AMD EPYC).", "The learned potential PET-OMat, screening and relaxations of candidate slabs, 3 runs (at most 96 atoms): from 56 s (1 face) to 2.4 min (15 faces) on 16 vCPUs, summing to 4.4 min.", "r²SCAN relaxation in a fixed cell, 6 runs (spin-polarised, cell with vacuum): from 38 s (14 atoms, 60 k-points, 4 steps) to 2.6 min (28 atoms, 30 k-points, 5 steps) on 16 vCPUs (AMD EPYC), summing to 8.5 min.", "r²SCAN single point, 8 runs (spin-polarised): from 32 s (14 atoms, 135 k-points, cell with vacuum) to 2.5 min (28 atoms, 75 k-points, cell with vacuum) on 16 vCPUs (AMD EPYC), summing to 10 min.", "Together these used 6.2 vCPU-hours.", "These runs were for 4 cuts of its faces together."]}}